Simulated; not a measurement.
{"formula": "WMo2", "space_group": "C2/m", "property": "relaxed structure and formation energy", "method": {"name": "r²SCAN", "program": "dft", "known_error": "On alloys and other crystals with few anions or none in our tests, it missed measured formation enthalpies by 0.05 eV per atom and volumes by 1.5% on average. Its competing phases and elements may have used any of our builds. Put on one zero, their energies agreed within 0.13 meV per atom in nine of ten, but about one magnetic run in fifty ended in another state."}, "notes": ["A learned potential took the relaxation's first steps, and DFT finished it. No distortion of lower symmetry was looked for, except any that an order of spins or orbitals brings, so the crystal may be unstable against one.", "The values with spin–orbit coupling rest on a further run, with no atom moved. All the others leave it out.", "The hull is built from a list of measured and predicted phases of these elements, in the same method. Most of those were relaxed by a learned potential and then loosely by DFT, which in a few left the potential's cell as it was.", "In our tests the cohesive energies of 22 transition metals missed by 0.4 eV per atom on average, and a compound carries its elements' errors in proportion.", "The states at the Fermi level are averaged over about 0.1 eV.", "A label such as Mo1 counts that element's sites, in the structure's order.", "The formation energy is relative to bcc W and bcc Mo."], "values": {"formation_energy_eV_per_atom": 0.004, "energy_above_hull_meV_per_atom": 9, "cohesive_energy_eV_per_atom": 6.41, "band_gap_eV": 0.0, "states_at_fermi_level_per_eV_per_atom": 0.48, "unenhanced_sommerfeld_coefficient_mJ_per_K2_per_mol_of_atoms": 1.14, "density_g_per_cm3": 13.22, "volume_Å3_per_atom": 15.73, "magnetic_order": "none", "formation_energy_with_spin_orbit_eV_per_atom": 0.009, "band_gap_with_spin_orbit_eV": 0.0, "states_at_fermi_level_with_spin_orbit_per_eV_per_atom": 0.47, "dimensions_of_bonding": 3, "is_polar": false, "nearest_neighbours_Å": {"Mo–Mo": 2.73, "W–Mo": 2.73}, "neighbours": {"W": "9 Mo (6 at 2.73 to 2.74 and 3 at 3.15 to 3.16 Å) and 5 W (2 at 2.74, 1 at 3.15 and 2 at 3.16 Å)", "Mo1": "10 Mo (4 at 2.73, 2 at 2.74 and 4 at 3.16 Å) and 4 W (2 at 2.73, 1 at 3.15 and 1 at 3.16 Å)", "Mo2": "9 Mo (4 at 2.73 to 2.74 and 5 at 3.15 to 3.16 Å) and 5 W (2 at 2.73, 2 at 2.74 and 1 at 3.16 Å)"}, "lowest_mixture_of_other_formulas": [{"formula": "WMo", "space_group": "Pm-3m", "share_of_atoms": 0.667, "formation_energy_eV_per_atom": -0.008, "structure_is_from": "OQMD"}, {"formula": "Mo", "share_of_atoms": 0.333}], "energy_above_that_mixture_meV_per_atom": 9}, "structure": {"cell": {"a": 9.983, "b": 3.156, "c": 6.314, "beta": 108.43}, "sites": [["W", "4i", 0.1663, 0, 0.0835], ["Mo", "4i", 0.167, 0, 0.5833], ["Mo", "4i", 0.4994, 0, 0.2501]], "relaxed_in": "r²SCAN", "before_relaxation": {"source": "a calculated one from the Alexandria database", "space_group": "C2/m", "cell": {"a": 10.027, "b": 3.175, "c": 6.353, "beta": 108.58}, "sites": [["W", "4i", 0.1663, 0, 0.0836], ["Mo", "4i", 0.1669, 0, 0.5832], ["Mo", "4i", 0.4996, 0, 0.2502]]}}, "notes_on_the_results": {"notes": ["Another structure of this formula, one from Alexandria in space group Cmcm, lies 2 meV per atom below the crystal, which counts as a tie, and has nearly the same volume.", "No lower state came from starting with parallel spins."]}, "run_times": {"relaxation_and_ground_state": ["The learned potential PET-MAD, first guess at the structure, which DFT may not use (6 atoms): 11 s on 4 vCPUs (AMD EPYC).", "r²SCAN single point, 5 runs (6 atoms): from 12 s (108 k-points, spin-polarised) to 25 s (972 k-points) on 4 vCPUs (Intel Xeon), summing to 87 s.", "r²SCAN relaxation, 2 runs (6 atoms): 15 s (432 k-points, 6 steps) and 19 s (972 k-points, 5 steps) on 16 vCPUs (Intel Xeon).", "r²SCAN single point with band energies (6 atoms, 525 k-points, bands at 614 k-points): 15 s on 16 vCPUs (Intel Xeon).", "r²SCAN single point with density of states (6 atoms, 225 k-points, 1,800-point k-mesh for the density of states): 8 s on 16 vCPUs (Intel Xeon).", "r²SCAN+SOC single point with density of states (6 atoms, 225 k-points, 1,800-point k-mesh for the density of states): 44 s on 16 vCPUs (Intel Xeon).", "Together these used 33 vCPU-minutes."]}}